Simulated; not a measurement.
{"formula": "LaHfN2", "space_group": "R-3m", "property": "relaxed structure and formation energy", "method": {"name": "r²SCAN", "program": "dft", "known_error": "On compounds other than oxides and halides in our tests, it missed measured formation enthalpies by 0.06 eV per atom and volumes by 1.6% on average. Its competing phases and elements may have used one too. Put on one zero, their energies agreed within 0.13 meV per atom in nine of ten, but about one magnetic run in fifty ended in another state."}, "notes": ["A learned potential took the relaxation's first steps, and DFT finished it. No distortion of lower symmetry was looked for, except any that an order of spins or orbitals brings, so the crystal may be unstable against one.", "The values with spin–orbit coupling rest on a further run, with no atom moved. All the others leave it out.", "The hull is built from a list of measured and predicted phases of these elements, in the same method. Most of those were relaxed by a learned potential and then loosely by DFT, which in a few left the potential's cell as it was.", "In our tests the cohesive energies of 22 transition metals missed by 0.4 eV per atom on average, and a compound carries its elements' errors in proportion.", "The states at the Fermi level are averaged over about 0.1 eV.", "The formation energy is relative to double hcp La, hcp Hf and N₂ molecules.", "Our list of phases has no other structure of this formula, so none was compared."], "values": {"formation_energy_eV_per_atom": -1.777, "energy_above_hull_meV_per_atom": 0, "cohesive_energy_eV_per_atom": 6.74, "band_gap_eV": 0.0, "states_at_fermi_level_per_eV_per_atom": 0.27, "unenhanced_sommerfeld_coefficient_mJ_per_K2_per_mol_of_atoms": 0.63, "density_g_per_cm3": 10.02, "volume_Å3_per_atom": 14.31, "magnetic_order": "none", "formation_energy_with_spin_orbit_eV_per_atom": -1.774, "band_gap_with_spin_orbit_eV": 0.0, "states_at_fermi_level_with_spin_orbit_per_eV_per_atom": 0.27, "dimensions_of_bonding": 3, "is_polar": false, "nearest_neighbours_Å": {"Hf–N": 2.26, "La–N": 2.62}, "neighbours": {"La": "6 N at 2.62 Å, 6 La at 3.34 Å and 6 Hf at 3.53 Å [LaN₆ octahedron, angles 79 to 101°]", "Hf": "6 N at 2.26 Å, 6 Hf at 3.34 Å and 6 La at 3.53 Å [HfN₆ octahedron, angles 85 to 95°]", "N": "3 Hf at 2.26 Å and 3 La at 2.62 Å"}, "lowest_mixture_of_other_formulas": [{"formula": "LaHf2N3", "space_group": "P-3m1", "share_of_atoms": 0.75, "formation_energy_eV_per_atom": -1.846, "structure_is_from": "OQMD"}, {"formula": "LaN", "space_group": "I4mm", "share_of_atoms": 0.25, "formation_energy_eV_per_atom": -1.531, "structure_is_from": "our own calculations"}], "energy_above_that_mixture_meV_per_atom": -10}, "structure": {"cell": {"a": 3.343, "c": 17.75}, "sites": [["La", "3a", 0, 0, 0], ["Hf", "3b", 0, 0, 0.5], ["N", "6c", 0, 0, 0.2332]], "relaxed_in": "r²SCAN", "before_relaxation": {"source": "a calculated one, made by putting other elements into a structure from the Materials Project or the Crystallography Open Database and relaxing it with the learned potential PET-OMat", "space_group": "R-3m", "cell": {"a": 3.352, "c": 17.733}, "sites": [["La", "3a", 0, 0, 0], ["Hf", "3b", 0, 0, 0.5], ["N", "6c", 0, 0, 0.2336]]}}, "notes_on_the_results": {"notes": ["Through its 6 N, La shares edges with 6 La and 6 Hf, and corners with 6 Hf. Through its 6 N, Hf shares edges with 6 La and 6 Hf, and corners with 6 La.", "The LaN in the mixture lies 12 meV per atom below a measured form, which is in space group Fm-3m (COD 1537959).", "The relaxed crystal is itself among the listed phases, one from Alexandria.", "No lower state came from starting with parallel spins."]}, "run_times": {"relaxation_and_ground_state": ["The learned potential PET-MAD, first guess at the structure, which DFT may not use (4 atoms): 11 s on 4 vCPUs (Intel Xeon).", "r²SCAN single point, 4 runs (4 atoms): from 4 s (578 k-points, spin-polarised, light settings) to 8 s (196 k-points, spin-polarised) on 4 vCPUs, summing to 21 s.", "r²SCAN relaxation, 2 runs (4 atoms, 6 steps): 6 s (864 k-points) and 17 s (4,000 k-points) on 4 vCPUs.", "r²SCAN single point with band energies (4 atoms, 864 k-points, bands at 396 k-points): 6 s on 4 vCPUs (AMD EPYC).", "r²SCAN single point with density of states (4 atoms, 2,916 k-points): 13 s on 4 vCPUs (AMD EPYC 9R45).", "r²SCAN+SOC single point with density of states (4 atoms, 2,916 k-points): 29 s on 4 vCPUs (AMD EPYC).", "Together these used 6.9 vCPU-minutes."]}}